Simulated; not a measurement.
{"formula": "Bi2Te2S", "space_group": "R-3m", "property": "point defect", "of": {"defect": "Te on Bi's site"}, "method": {"name": "HSE06 supercell at one k-point, with the atoms held where r²SCAN+rVV10 left them after a search in PBEsol, and corrected for its size", "program": "VASP 6.6.1, with our DFT code for the band gap and the permittivities, and pydefect 0.10.1 for the correction", "known_error": "This sort of defect wasn't checked systematically, but donors' levels deeper than 0.1 eV were 0.3 eV from measured ones on average, and anion vacancies' 0.5 eV."}, "notes": ["Charges from +1 to −1 were calculated, in a supercell of 50 atoms whose images lie 11.3 Å apart. There, at one mean-value k-point, away from Γ, VASP relaxed nine defect structures with PBEsol, and then, with r²SCAN+rVV10, the best at each charge that the defect held. A relaxation stops, often at its first step in the second functional, once it is predicted to gain under 4 meV more in the first or 8 meV in the second, and that gain is counted. One that runs out of steps may have up to 50 meV left. The size correction (after Kumagai and Oba) uses a static permittivity of 16 to 84 by axis.", "A DX centre isn't ruled out, since the search has missed that deep state of charge −1 in other such donors. Places off the site weren't searched at a charge of +1, and so small an ion may lie lower at one. Only the nearest neighbours are listed, so longer bonds may be left out.", "A shallow level's depth isn't the hybrid's own, since the model takes its mass and permittivity from the study in r²SCAN.", "The remaining notes are on the crystal's structure and ground state.", "The ground state's two gaps alone don't show whether spin–orbit coupling has inverted the bands.", "Without spin–orbit coupling, the gap in r²SCAN+rVV10 of a compound of Pb, Bi or Po can be far wider than the real one, as it is in PbTe and Bi₂Te₃.", "With spin–orbit coupling a gap in r²SCAN+rVV10 is usually too narrow, unless the bands are inverted, so it needn't be nearer the real one than the gap without."], "caution": "The crystal's structure or ground state is in some doubt; see the notes after the results.", "values": {"host_band_gap_eV": 0.78, "stable_charges": [1, 0], "further_charges_may_be_stable": true, "transition_levels": [{"charges": "+1/0", "above_valence_band_eV": 0.78, "below_conduction_band_eV": 0.0, "kind": "shallow donor"}]}, "structure": {"cell": {"a": 4.256, "c": 30.538}, "sites": [["Bi", "6c", 0, 0, 0.3901], ["Te", "6c", 0, 0, 0.2185], ["S", "3a", 0, 0, 0]], "relaxed_in": "r²SCAN+rVV10", "starting_structure": "a measured one from the Crystallography Open Database"}, "ground_state": {"method": "r²SCAN+rVV10", "program": "our DFT code", "energy_above_hull_meV_per_atom": 0, "magnetic_order": "none"}, "notes_on_the_results": {"notes": ["VASP then ran HSE06 on four of the defect's structures and on the perfect cell, with the atoms held. Those are the states that were stable in r²SCAN or might become so, and the hybrid hasn't tested any other charge. The valence-band top is the perfect cell's highest level, moved by r²SCAN's step from its k-point to the true top, and the gap of 0.8 eV is HSE06's by our DFT code. These values leave out spin–orbit coupling, which narrows the ground state's gap by 0.41 eV.", "As the Fermi level rises through the gap, the defect's charge goes from +1 to 0. (+1/0) is shallow: no deeper state of its electron was found, and a hydrogen-like model with a calculated band mass of 0.14 free-electron masses binds it by under 0.01 eV. No negative state was found to be stable in the gap (but no starting structure put a second electron into the first one's distortion).", "Counting from the valence-band top, the study from r²SCAN+rVV10's energies, in the same gap, has (+1/0) at 0.74 eV. That study's energy at a charge of 0 isn't plain r²SCAN's, whose self-interaction tends to spread a carrier. The trapped electron's energy is taken from its orbital, as calculated in the same structure without that carrier. Not all of that study's levels are settled.", "At a charge of +1, it has 3 Te at 2.90 to 2.93 Å and 3 S at 2.96 Å, where Bi had 3 S at 3.01 Å and 3 Te at 3.03 Å.", "The remaining notes are on the crystal's structure and ground state.", "Learned potentials relaxed some other structures of this formula and put them higher, and DFT didn't calculate them, so one may still be lower."]}, "run_times": {"this_property": ["Our DFT code, r²SCAN single point, 2 runs (5 atoms): 3 s (64 k-points) and 5 s (338 k-points) on 4 vCPUs (AMD EPYC).", "Our DFT code, r²SCAN single point with band energies, 3 runs (5 atoms): from 3 s (169 k-points, bands at 3 k-points) to 6 s (169 k-points, bands at 88 k-points) on 4 vCPUs, summing to 14 s.", "Our DFT code, HSE06 single point with band energies (5 atoms, 100 k-points, bands at 3 k-points): 28 s on 16 vCPUs (AMD EPYC).", "Our DFT code, r²SCAN DFPT Γ-point phonons, permittivity and Born charges with their ground state (5 atoms, 338 k-points, further k-points of its own for the field's response): 2.3 min on 4 vCPUs (Intel Xeon 6975P-C).", "pydefect, finite-size charge corrections, 13 runs: 2 to 3 s each on 4 vCPUs, summing to 29 s.", "Its runs, timed or not, include those on the perfect crystal, and the semilocal search for the defect's structures."]}}